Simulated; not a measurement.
{"reaction": "[Zr(OH)₄(H₂O)₂] + NH₂OH ⇌ [Zr(NH₂O)(OH)₃(H₂O)₂] + H₂O", "what": "Exchange of hydroxide, oxide or water for NH₂OH, to give Zr(IV) with 1 × hydroxylamine, at a net charge of 0", "ligand": {"name": "hydroxylamine", "as_a_neutral_molecule": "NH₂OH", "SMILES_without_its_movable_protons,_and_with_its_donors_numbered": "[NH2:1][O-:2]"}, "about": "An equilibrium in water at 25 °C and infinite dilution, of the sort that decides what wet etches, cleans and polishes dissolve and keep in solution. A complex here has one central atom, and is given in its lowest form found, with whatever number of bound waters that has. Ions and ligands are crossed to fill series, so many of these species would really precipitate, polymerise or react further, or form too slowly to be seen, and none of that is considered.", "series": ["Exchange of hydroxide, oxide or water for NH₂OH, to give M(IV) with 1 × hydroxylamine, at a net charge of 0", "Exchange of hydroxide, oxide or water for L, with a charge of 0, to give Zr(IV) with 1 × L, at a net charge of 0", "Exchange of hydroxide, oxide or water for NH₂OH, to give Zr(IV) with n × hydroxylamine, at a net charge of 0", "Exchange of hydroxide, oxide or water for NH₂OH, to give Zr(IV) with 1 × hydroxylamine, at a net charge of q"], "method": {"solvent": "There are two models of the water, both inside a continuum. The fuller one gives each solute 12 explicit outer waters, beyond any that are bound to its centre. The other has no outer waters. The continuum has no hydrogen bonds, and hydrates small or highly charged ions too weakly, so without outer waters a reaction that neutralises charge is often too favourable by many powers of ten.", "structures": "The learned potential OrbMol-v2, with a cheap continuum and corrections from DFT, searched the number of bound waters, the donors, the protons' places, the shape and the conformation. The lowest forms were then relaxed in B3LYP-D4 by PySCF, in C-PCM water with SMD's radii, with def2-SVP on H to F, def2-TZVP on heavier atoms (less the main groups' f functions), and diffuse functions on N, chalcogens and halogens. They were ranked by their free energy in ωB97M-V, the main method, less 8 kJ/mol for each bound water, which is our estimate of its gain from outer waters. The lowest was given outer waters, as were any close second and any likely form with one or two more bound waters, which may last only among outer ones. The lowest of those was then taken, by that method and the potential's vibrations, or by DFT's own where those were in doubt. It's used in every method. The model with no outer waters uses the form from which that cluster was begun, which needn't be its own lowest. Except under its clusters, a species is described below as it is with no outer waters.", "outer_waters": "The learned potential searched about 250 arrangements of the outer waters on that form, and B3LYP-D4 relaxed the whole of the likeliest cluster in which the solute keeps its protons and ligands. Its vibrations are from one-sided differences of DFT's forces, less the potential's estimate of their anharmonic error. A solute X has the chemical potential of X(H₂O)₁₂, less that of (H₂O)₁₂ at a twelfth of the liquid's concentration. One minimum so stands for the liquid's many arrangements. Bound waters may come off as it relaxes, which leaves more than 12 outer ones, and those further ones are subtracted at water's own chemical potential. The solute's conformation isn't searched again among the waters, so it may keep an inner hydrogen bond that they would really open. A free ligand, or an ion with only water's ligands, usually has the mean of two or three independent searches. Any CCSD(T) value with outer waters is ωB97M-V's, plus what CCSD(T) changes in the reaction without them, in which each proton is for this counted as H₃O⁺ less H₂O. There is none if a species has another form among the waters.", "free_energies": "All methods share the terms for nuclear motion: a rigid rotor with B3LYP-D4's unscaled harmonic vibrations, from differences of its forces, with Grimme's free-rotor entropy for modes under about 100 cm⁻¹. Small imaginary wavenumbers, which waters' nearly free turns often give, count as real. The terms include the spin's multiplicity and the symmetry number, which for a complex and its clusters is that of its donors on the nearest ideal polyhedron, halved if it's chiral and its ligand isn't. A linear complex has the whole molecule's, if that is larger. Other forms, conformers and orbital degeneracy aren't counted. Solutes are at 1 mol/L, and water is the pure liquid.", "stand_ins": "So it searched again, with a closed-shell element standing in for the centre, for the outer waters of [Zr(OH)₄(H₂O)₂], and for the outer waters of [Zr(NH₂O)(OH)₃(H₂O)₂]. DFT relaxed both results with the real element, and the second was taken if it was clearly lower or a new form.", "energies": "Final energies are single points by PySCF, in the def2-TZVPD basis with density fitting, in SMD's continuum of water at 25 °C, with SMD18's radii for Br and I and at least 2 Å for each metal. Elements past Kr have def2's scalar-relativistic core potentials, and there is no other relativity, no spin–orbit coupling and no counterpoise correction. The second continuum is C-PCM, with 1.2 times the van der Waals radii (1.32 Å for H, and at least 2.4 Å for metals) and no surface tensions. The values in a vacuum are on the same structures. There most ions with two or more negative charges don't bind their last electrons, which only the basis holds in. CCSD(T) is a composite estimate of its basis limit in a vacuum, with ωB97M-V's solvation energy added: Hartree–Fock in quadruple zeta, MP2's correlation extrapolated from triple and quadruple zeta (both by PySCF), and Psi4's DLPNO-CCSD(T) less its local MP2 in triple zeta, with its normal cut-offs, but for a tight one on pairs and looser ones on triples. The bases are jun-cc-pV(n+d)Z for H, B to F and Al to Cl, cc-pwCVnZ for the d block, and aug-cc-pwCVnZ less its highest diffuse shell for the heavier p block, with core potentials from Cu on. The d block's outer cores and the heavier p block's d shells are correlated, and other cores are frozen. On 14 small reactions of ours, the local approximation was 0.014 eV (0.6% of their mean size) from canonical CCSD(T) on average, and at most 0.04 eV (3%), and bound every complex a little too weakly. ωB97M-V was repeated in def2-QZVPPD, as a check of the basis. Psi4 repeated ωB97M-V as a second code, with PCMSolver's IEF-PCM on the same spheres, in the median of five tilings. It began from PySCF's orbitals in a small basis, and took from PySCF SMD's surface tensions and any core potentials' integrals. ", "water": "With outer waters, a water molecule's chemical potential is the step from (H₂O)₁₂ to (H₂O)₁₃, by the means of about 16 searches of each. Without them, it's that of one molecule in the continuum, at 55.34 mol/L.", "properties": "Charges, spins and Wiberg's bond orders are of ωB97M-V's orbitals in SMD, in intrinsic atomic orbitals that are built on the free atoms' Hartree–Fock orbitals. The frontier levels are that calculation's too, where the lowest empty one is often a diffuse state, and the dipole is about the centre of mass.", "tests": "Of 464 species that were searched again with twice the starts, 13 came out over 14 kJ/mol lower with outer waters, which is 2.5 powers of ten in a constant, and 13 as much higher. The largest fall was 25 kJ/mol. Of 925 searches of outer waters on ions that had several, 1 ended over 25 kJ/mol above their middle one, or the lower of two. Such a stray is left out, but wouldn't be noticed in a complex with a ligand, which nearly always has only one. In 189 reactions with no outer waters, ωB97M-V/def2-QZVPPD was 2.9 kJ/mol from the main method on average (4.2% of their free energies' mean size). In 189 reactions with no outer waters, ωB97M-V by Psi4 was 0.9 kJ/mol from the main method on average (1.3% of their free energies' mean size).", "runs": "The runs below include those on rival forms, whose warnings needn't apply to the forms that are used."}, "results": [{"model": "with 12 outer waters", "equation": "[Zr(OH)₄(H₂O)₂] + NH₂OH ⇌ [Zr(NH₂O)(OH)₃(H₂O)₂] + H₂O", "known_error": "We found too few measured constants of this sort to check it. As a rough guide, this is the check of our binding constants. Against 553 binding constants that were measured, or follow from measured constants, ωB97M-V's values with 12 outer waters were 2.5 powers of ten off on average (50% of their mean size), with a mean error of +1.8.", "scatter": "Independent searches of one solute's outer waters scatter by about 6 kJ/mol, which here is a standard deviation of about 1.3 in the value.", "log₁₀ K of exchange": {"ωB97M-V": 3.7, "PBE0-D3(BJ)": 3.9, "r²SCAN-D4": 3.8, "CCSD(T)": 4.1}, "agreement": "The 4 methods agree in sign, and span 0.4, or 11% of ωB97M-V's value. They share the structures and the model of the water, whose errors aren't in that spread."}, {"model": "with no outer waters", "equation": "[Zr(OH)₄(H₂O)₂] + NH₂OH ⇌ [Zr(NH₂O)(OH)₃(H₂O)₂] + H₂O", "known_error": "We found too few measured constants of this sort to check it. As a rough guide, this is the check of our binding constants. Against 553 binding constants that were measured, or follow from measured constants, ωB97M-V's values with no outer waters were 9.3 powers of ten off on average (185% of their mean size), with a mean error of +9.3.", "log₁₀ K of exchange": {"ωB97M-V": 1.4, "PBE0-D3(BJ)": 2.0, "r²SCAN-D4": 2.6, "LC-ωPBE-D3(BJ)": 1.6, "CCSD(T)": 1.8}, "agreement": "The 5 methods agree in sign, and span 1.2, or 86% of ωB97M-V's value. They share the structures and the model of the water, whose errors aren't in that spread.", "in_another_continuum": {"ωB97M-V in C-PCM": 0.8}, "repeats": {"ωB97M-V": 1.42, "ωB97M-V/def2-QZVPPD": 1.05, "ωB97M-V by Psi4": 1.43}}], "free_energy's_parts_kJ_per_mol": {"ωB97M-V energy in a vacuum": -22.6, "ωB97M-V SMD solvation": -11.8, "B3LYP-D4 nuclear motion, with spin and symmetry": 26.4, "total with no outer waters": -8.1, "ωB97M-V change to the model with outer waters": -13.1, "total with 12 outer waters": -21.1}, "species": [{"species": "[Zr(OH)₄(H₂O)₂]", "spin": "singlet", "coordination_number": 6, "shape": "distorted octahedral", "opposite_each_other": ["H₂O and OH", "H₂O and OH", "OH and OH"], "bonds_to_the_centre": [{"donor": "OH", "B3LYP-D4_lengths_Å": [2.015, 2.015, 2.033, 2.061], "ωB97M-V_bond_orders": [0.83, 0.83, 0.79, 0.7]}, {"donor": "H₂O", "B3LYP-D4_lengths_Å": [2.362, 2.386], "ωB97M-V_bond_orders": [0.27, 0.25]}], "ωB97M-V_charges_e": {"Zr": 1.71, "H₂O, on average": 0.15, "OH, on average": -0.51}, "most_positive_proton": {"on": "O", "ωB97M-V_charge_e": 0.434, "B3LYP-D4_bond_length_Å": 0.97}, "ωB97M-V_levels_eV": {"highest filled": -10.62, "lowest empty": 0.563}, "ωB97M-V_dipole_D": 12.21, "ωB97M-V_SMD_solvation_energy_kJ_per_mol": -176.8, "CCSD_T1_diagnostic": 0.0161, "B3LYP-D4_zero_point_energy_kJ_per_mol": 250.1, "symmetry_number": 2, "searched": {"relaxations by the learned potential": 264, "constitutions ranked by DFT": 14, "forms that DFT began to relax": 6}, "other_forms": [{"form": "[Zr(OH)₄(H₂O)]", "spin": "singlet", "shape": "trigonal bipyramidal", "donors": {"OH": 4, "H₂O": 1}, "free_energy_above_it_with_no_outer_waters_kJ_per_mol": {"ωB97M-V": 7.4, "PBE0-D3(BJ)": 0.7, "r²SCAN-D4": 7.3, "LC-ωPBE-D3(BJ)": 3.1}}, {"form": "[Zr(OH)₄(H₂O)₃]", "spin": "singlet", "shape": "capped octahedral", "donors": {"H₂O": 3, "OH": 4}, "free_energy_above_it_with_no_outer_waters_kJ_per_mol": {"ωB97M-V": 27.1, "PBE0-D3(BJ)": 32.0, "r²SCAN-D4": 24.3, "LC-ωPBE-D3(BJ)": 34.2}}], "its_clusters_with_outer_waters": [{"hydrogen_bonds_given_to_the_outer_waters": 7, "hydrogen_bonds_taken_from_them": 5, "ωB97M-V_charge_on_them_e": 0.01, "B3LYP-D4_bonds_to_the_centre_Å": {"OH": [2.018, 2.043, 2.054, 2.1], "H₂O": [2.294, 2.315]}, "ωB97M-V_chemical_potential_less_that_with_no_outer_waters_kJ_per_mol": -18.4}, {"hydrogen_bonds_given_to_the_outer_waters": 7, "hydrogen_bonds_taken_from_them": 4, "ωB97M-V_charge_on_them_e": 0.1, "B3LYP-D4_bonds_to_the_centre_Å": {"OH": [2.018, 2.028, 2.04, 2.074], "H₂O": [2.307, 2.366]}, "ωB97M-V_chemical_potential_less_that_with_no_outer_waters_kJ_per_mol": -4.7}, {"hydrogen_bonds_given_to_the_outer_waters": 8, "hydrogen_bonds_taken_from_them": 7, "ωB97M-V_charge_on_them_e": -0.05, "B3LYP-D4_bonds_to_the_centre_Å": {"OH": [2.003, 2.031, 2.077, 2.115], "H₂O": [2.304, 2.339]}, "ωB97M-V_chemical_potential_less_that_with_no_outer_waters_kJ_per_mol": -9.5}]}, {"species": "NH₂OH", "spin": "singlet", "the_ligands'_movable_protons_are_on": {"O on N": 1}, "most_positive_proton": {"on": "O", "ωB97M-V_charge_e": 0.421, "B3LYP-D4_bond_length_Å": 0.969}, "ωB97M-V_most_negative_donor's_charge_e": -0.55, "ωB97M-V_levels_eV": {"highest filled": -10.035, "lowest empty": 1.509}, "ωB97M-V_dipole_D": 0.78, "ωB97M-V_SMD_solvation_energy_kJ_per_mol": -21.9, "CCSD_T1_diagnostic": 0.0104, "B3LYP-D4_zero_point_energy_kJ_per_mol": 104.1, "symmetry_number": 1, "searched": {"relaxations by the learned potential": 132, "constitutions ranked by DFT": 2, "forms that DFT began to relax": 3}, "its_clusters_with_outer_waters": [{"hydrogen_bonds_given_to_the_outer_waters": 2, "hydrogen_bonds_taken_from_them": 2, "ωB97M-V_charge_on_them_e": -0.06, "ωB97M-V_chemical_potential_less_that_with_no_outer_waters_kJ_per_mol": 6.5}, {"hydrogen_bonds_given_to_the_outer_waters": 2, "hydrogen_bonds_taken_from_them": 2, "ωB97M-V_charge_on_them_e": -0.05, "ωB97M-V_chemical_potential_less_that_with_no_outer_waters_kJ_per_mol": 9.8}, {"hydrogen_bonds_given_to_the_outer_waters": 1, "hydrogen_bonds_taken_from_them": 2, "ωB97M-V_charge_on_them_e": -0.06, "ωB97M-V_chemical_potential_less_that_with_no_outer_waters_kJ_per_mol": 15.2}]}, {"species": "[Zr(NH₂O)(OH)₃(H₂O)₂]", "spin": "singlet", "coordination_number": 7, "shape": "distorted pentagonal bipyramidal", "opposite_each_other": ["H₂O and O on N of NH₂O", "H₂O and OH", "H₂O and amine N of NH₂O"], "bonds_to_the_centre": [{"donor": "O on N of NH₂O", "B3LYP-D4_lengths_Å": [2.083], "ωB97M-V_bond_orders": [0.65]}, {"donor": "amine N of NH₂O", "B3LYP-D4_lengths_Å": [2.269], "ωB97M-V_bond_orders": [0.4]}, {"donor": "OH", "B3LYP-D4_lengths_Å": [2.036, 2.052, 2.063], "ωB97M-V_bond_orders": [0.78, 0.75, 0.71]}, {"donor": "H₂O", "B3LYP-D4_lengths_Å": [2.465, 2.537], "ωB97M-V_bond_orders": [0.24, 0.21]}], "ωB97M-V_charges_e": {"Zr": 1.66, "NH₂O": -0.35, "OH, on average": -0.53, "H₂O, on average": 0.13}, "most_positive_proton": {"on": "O", "ωB97M-V_charge_e": 0.429, "B3LYP-D4_bond_length_Å": 0.971}, "ωB97M-V_levels_eV": {"highest filled": -9.756, "lowest empty": 0.588}, "ωB97M-V_dipole_D": 12.67, "ωB97M-V_SMD_solvation_energy_kJ_per_mol": -179.7, "CCSD_T1_diagnostic": 0.0164, "B3LYP-D4_zero_point_energy_kJ_per_mol": 305.5, "symmetry_number": 1, "searched": {"relaxations by the learned potential": 528, "constitutions ranked by DFT": 63, "forms that DFT began to relax": 15}, "other_forms": [{"form": "[Zr(NH₂OH)(OH)₄(H₂O)]", "spin": "singlet", "shape": "octahedral", "donors": {"O on N of NH₂OH": 1, "H₂O": 1, "OH": 4}, "the_ligands'_movable_protons_are_on": {"amine N": 1}, "free_energy_above_it_with_no_outer_waters_kJ_per_mol": {"ωB97M-V": -4.1, "PBE0-D3(BJ)": -7.2, "r²SCAN-D4": -4.6, "LC-ωPBE-D3(BJ)": -8.0}}, {"form": "[Zr(NH₂O)(OH)₃(H₂O)]", "spin": "singlet", "shape": "trigonal prismatic", "donors": {"amine N of NH₂O": 1, "O on N of NH₂O": 1, "H₂O": 1, "OH": 3}, "free_energy_above_it_with_no_outer_waters_kJ_per_mol": {"ωB97M-V": -3.5, "PBE0-D3(BJ)": -10.6, "r²SCAN-D4": -4.4, "LC-ωPBE-D3(BJ)": -8.2}}, {"form": "[Zr(NH₂OH)(OH)₄]", "spin": "singlet", "shape": "trigonal bipyramidal", "donors": {"O on N of NH₂OH": 1, "OH": 4}, "the_ligands'_movable_protons_are_on": {"amine N": 1}, "free_energy_above_it_with_no_outer_waters_kJ_per_mol": {"ωB97M-V": 5.1, "PBE0-D3(BJ)": -4.4, "r²SCAN-D4": 4.8, "LC-ωPBE-D3(BJ)": -3.0}}], "B3LYP-D4_harmonic_wavenumbers_cm⁻¹": "37i 78 96 104 111 123 131 137 146 164 174 183 205 221 261 284 347 360 372 395 407 469 474 481 494 525 567 579 623 832 958 1102 1245 1566 1572 1588 3443 3538 3753 3754 3815 3830 3832 3839 3858", "B3LYP-D4_atoms_Å": "Zr 0.000 0.000 0.000; N -2.210 -0.029 0.511; O -1.364 0.620 1.446; H -2.694 -0.817 0.953; H -2.899 0.629 0.133; O 0.236 -1.955 0.516; O -0.281 1.439 -1.451; O 2.091 -0.376 -1.250; O 1.311 0.923 1.280; O -0.769 -1.221 -2.086; H -0.770 -0.609 -2.839; H 2.257 0.931 1.069; H 2.344 -1.311 -1.306; H 0.208 -2.770 -0.003; H -0.220 2.380 -1.227; H -0.170 -1.940 -2.344; H 2.052 -0.065 -2.169", "forms_compared_with_outer_waters": {"about": "Each is from its own search, and as DFT left it. Their free energies are by ωB97M-V and the learned potential's vibrations, and are unsure by about 10 kJ/mol. ", "forms": [{"form": "[Zr(NH₂O)(OH)₃(H₂O)₂]", "spin": "singlet", "shape": "pentagonal bipyramidal", "donors": {"amine N of NH₂O": 1, "O on N of NH₂O": 1, "OH": 3, "H₂O": 2}, "free_energy_kJ_per_mol": 0}, {"form": "[Zr(NH₂OH)(OH)₄(H₂O)]", "spin": "singlet", "shape": "octahedral", "donors": {"O on N of NH₂OH": 1, "H₂O": 1, "OH": 4}, "the_ligands'_movable_protons_are_on": {"amine N": 1}, "free_energy_kJ_per_mol": 4}]}, "its_clusters_with_outer_waters": [{"hydrogen_bonds_given_to_the_outer_waters": 7, "hydrogen_bonds_taken_from_them": 7, "ωB97M-V_charge_on_them_e": -0.17, "B3LYP-D4_bonds_to_the_centre_Å": {"O on N of NH₂O": [2.09], "amine N of NH₂O": [2.255], "OH": [2.02, 2.112, 2.114], "H₂O": [2.312, 2.363]}, "ωB97M-V_chemical_potential_less_that_with_no_outer_waters_kJ_per_mol": -22.5}], "the_first_cluster's_B3LYP-D4_atoms_Å": "Zr 0.000 0.000 0.000; N -2.148 -0.523 0.444; O -1.420 0.018 1.533; H -2.485 -1.462 0.674; H -2.937 0.096 0.209; O 0.682 -1.876 0.309; O -0.711 1.731 -0.984; O 2.016 0.392 -1.169; O 1.093 1.092 1.440; O -0.479 -0.833 -2.103; H -1.011 -0.331 -2.778; H 0.800 0.975 2.355; H 2.772 0.602 -0.564; H 0.824 -2.640 -0.288; H -0.729 2.497 -0.391; H 0.302 -1.195 -2.578; H 1.911 1.165 -1.781; O -2.039 5.096 -2.444; H -1.909 5.531 -3.301; H -1.136 5.056 -2.040; O 0.495 4.913 -1.340; H 0.449 4.517 -0.439; H 0.858 4.191 -1.894; O 1.168 2.491 -2.670; H 0.355 2.212 -2.153; H 0.958 2.341 -3.604; O 0.301 3.693 1.193; H 0.712 4.234 1.884; H 0.695 2.784 1.291; O 2.004 -1.709 -2.952; H 2.436 -1.543 -3.803; H 2.270 -0.973 -2.355; O -2.238 2.601 2.029; H -1.933 1.667 1.940; H -1.452 3.121 1.759; O 3.257 -1.932 1.390; H 3.577 -1.017 1.284; H 2.338 -1.900 1.033; O -4.142 1.866 0.059; H -3.786 2.118 -0.821; H -3.506 2.250 0.702; O -1.955 0.407 -3.998; H -2.327 1.217 -3.567; H -1.395 0.736 -4.717; O 1.331 -3.949 -1.489; H 0.558 -4.365 -1.900; H 1.617 -3.258 -2.128; O 3.656 0.873 0.917; H 2.743 1.073 1.277; H 4.189 1.673 1.034; O -2.831 2.420 -2.384; H -2.648 3.378 -2.525; H -2.035 2.119 -1.856"}], "run_times": ["a search by a learned potential (OrbMol-v2, with a cheap continuum), with single points by B3LYP-D4 in C-PCM water in PySCF, 4 runs (3 to 23 atoms): 18 to 340 s each on 8 vCPUs (AMD EPYC).", "relaxation of the likeliest forms by B3LYP-D4 in C-PCM water, in PySCF, 4 runs (18 to 20 atoms): 132 to 574 s each on 8 vCPUs (AMD EPYC, Intel Xeon).", "a search by a learned potential (OrbMol-v2, with a cheap continuum), with single points and forces by B3LYP-D4 in C-PCM water in PySCF, 3 runs (20 to 23 atoms): 198 to 524 s each on 8 vCPUs (AMD EPYC, Intel Xeon).", "relaxation of the likeliest forms by B3LYP-D4 in C-PCM water, in PySCF, 2 runs (3 to 5 atoms): 17 to 33 s each on 4 vCPUs (AMD EPYC).", "vibrations by B3LYP-D4 in C-PCM water, in PySCF, 3 runs (3 to 12 atoms): 5 to 289 s each on 4 vCPUs (AMD EPYC).", "def2-TZVPD single points in PySCF, in four functionals in SMD water, and in ωB97M-V also in C-PCM and a vacuum, 15 runs (3 to 20 atoms): 11 to 402 s each on 4 vCPUs (AMD EPYC, Intel Xeon).", "vibrations by B3LYP-D4 in C-PCM water, in PySCF, 6 runs (14 to 18 atoms): 147 to 311 s each on 16 vCPUs (AMD EPYC, Intel Xeon).", "a search for forms with more bound waters by a learned potential (OrbMol-v2, with a cheap continuum), with single points by B3LYP-D4 in C-PCM water in PySCF, 2 runs (21 to 23 atoms): 81 to 90 s each on 8 vCPUs (AMD EPYC, Intel Xeon).", "a search of outer waters by a learned potential (OrbMol-v2, with a cheap continuum), 8 runs (41 to 53 atoms): 557 to 1,019 s each on 32 vCPUs (AMD EPYC, Intel Xeon).", "relaxation with outer waters by B3LYP-D4 in C-PCM water, in PySCF, 13 runs (41 to 53 atoms): 406 to 1,436 s each on 16 vCPUs (AMD EPYC, Intel Xeon).", "a search of outer waters by a learned potential (OrbMol-v2, with a cheap continuum), with a closed-shell stand-in for the centre, 5 runs (51 to 53 atoms): 748 to 1,561 s each on 32 vCPUs (AMD EPYC, Intel Xeon).", "vibrations with outer waters by B3LYP-D4 in C-PCM water, in PySCF, 11 runs (41 to 53 atoms): 809 to 1,737 s each on 32 vCPUs (AMD EPYC, Intel Xeon).", "def2-TZVPD single points in PySCF, in three functionals in SMD water, 5 runs (51 to 53 atoms): 867 to 1,288 s each on 16 vCPUs (AMD EPYC, Intel Xeon).", "def2-TZVPD single points in PySCF, in three functionals in SMD water, 3 runs (41 atoms): 702 to 901 s each on 8 vCPUs (AMD EPYC, Intel Xeon).", "ωB97M-V/def2-QZVPPD single point in SMD water, in PySCF, 3 runs (3 to 15 atoms): 8 to 195 s each on 4 vCPUs (AMD EPYC, Intel Xeon).", "ωB97M-V/def2-QZVPPD single point in SMD water, in PySCF (17 atoms): 240 s on 8 vCPUs (AMD EPYC)."]}